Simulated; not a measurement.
{"formula": "NbFe4Sn", "space_group": "F-43m", "property": "plasma frequency and Fermi velocity", "method": {"name": "r²SCAN", "program": "The DFT code and BoltzTraP2 26.3.1", "known_error": "In our tests on 28 metals, its plasma frequencies missed the measured ones by 13% in the median and were mostly too high, most of all in the magnets Fe and FeSn, at 1.7 and 2.6 times the measured."}, "notes": ["BoltzTraP2 interpolated the bands from 511 irreducible k-points. The sums over the Fermi surface are at 300 K, without spin–orbit coupling. The plasma frequency is Drude's, unscreened. All electrons are taken to have one mean free path λ, which isn't calculated. Correlations that make electrons heavier are left out.", "These are the figures of the magnetic order that is given, and can change much with that order.", "The remaining notes are on the crystal's structure and ground state.", "r²SCAN puts the magnetic metals Cr, Fe and Co too low in energy beside many of their compounds, so one that has been made can seem unstable, most of all where that element is among its competing phases.", "r²SCAN can give a metal moments that are too large, or that the real one lacks, and can choose the wrong order."], "values": {"plasma_frequency_eV": 1.53, "rms_fermi_velocity_1e5_m_per_s": 2.54, "resistivity_times_mean_free_path_1e-16_ohm_m2": 63.5, "spin_polarisation_of_current_percent": 26}, "structure": {"cell": {"a": 6.971}, "sites": [["Nb", "4a", 0, 0, 0], ["Fe", "16e", 0.6252, 0.6252, 0.6252], ["Sn", "4c", 0.25, 0.25, 0.25]], "relaxed_in": "r²SCAN", "starting_structure": "a calculated one from the Open Quantum Materials Database"}, "ground_state": {"method": "r²SCAN", "program": "dft", "energy_above_hull_meV_per_atom": 17, "magnetic_order": "ferrimagnetic"}, "notes_on_the_results": {"notes": ["The mean plasma frequency is 1.21 eV for the majority spin and 0.93 eV for the minority spin, which add in squares. In these sums the two spins have 0.09 and 0.11 states per eV and atom, with root-mean-square velocities of 3.05 and 2.06 × 10⁵ m/s. With one relaxation time, the current's spin polarisation is 26%, in favour of the majority spin."]}, "run_times": {"this_property": ["r²SCAN single point with band energies, 2 runs (6 atoms, 1,024 k-points, spin-polarised): 20 s (bands at 45 k-points) and 24 s (bands at 84 k-points) on 4 vCPUs (AMD EPYC).", "r²SCAN single point with band energies, 5 runs (6 atoms, 1,024 k-points, spin-polarised): from 19 s (bands at 220 k-points) to 26 s (bands at 511 k-points) on 16 vCPUs (AMD EPYC), summing to 1.9 min.", "BoltzTraP2, band interpolation and Boltzmann transport, 4 runs (6 atoms): from 5 s (9 bands, 45 irreducible k-points) to 11 s (9 bands, 511 irreducible k-points) on 4 vCPUs (AMD EPYC), summing to 30 s.", "Together these used 35 vCPU-minutes."]}}